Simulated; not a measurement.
{"formula": "Y2PdZn", "space_group": "P4/mmm", "property": "Bader charges", "method": {"name": "r²SCAN, with Bader's analysis of the density", "program": "our DFT code", "known_error": "In our tests on over 100 crystals, our DFT code's and VASP's mean charges of an element differed by 0.01 e in the median, and by about 0.3 e at most, in perchlorates, where our DFT code's match a calculation with all the electrons."}, "notes": ["A Bader charge is not an oxidation state: in a salt it's usually smaller, and in an alloy it also counts how the atoms share the space.", "Our own script averages the atoms' charges, and gives any maximum of the density on a bond between two like atoms of a non-metal or metalloid to those atoms.", "Electrons between the atoms, as in an electride, count as an atom's unless the density has a maximum there."], "caution": "The crystal's structure or ground state is in some doubt; see the notes after the results.", "values": {"mean_charges_e": {"Y": 1.56, "Pd": -1.78, "Zn": -1.35}, "mean_basin_volumes_Å3": {"Y": 16.5, "Pd": 28.5, "Zn": 26.4}}, "structure": {"cell": {"a": 3.54, "c": 7.015}, "sites": [["Y", "2g", 0, 0, 0.2446], ["Pd", "1c", 0.5, 0.5, 0], ["Zn", "1d", 0.5, 0.5, 0.5]], "relaxed_in": "r²SCAN", "starting_structure": "a calculated one from the Alexandria database"}, "ground_state": {"method": "r²SCAN", "program": "our DFT code", "energy_above_hull_meV_per_atom": 11, "magnetic_order": "none"}, "notes_on_the_results": {"notes": ["The remaining notes are on the crystal's structure and ground state.", "Learned potentials relaxed some other structures of this formula and put them higher, and DFT didn't calculate them, so one may still be lower."]}, "run_times": {"this_property": ["Our DFT code, r²SCAN single point with Bader charges (4 atoms, 2,366 k-points): 16 s on 4 vCPUs (AMD EPYC)."]}}